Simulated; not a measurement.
{"formula": "Cr2PaMoO8", "space_group": "C2", "property": "electric field gradients and quadrupole couplings", "method": {"name": "r²SCAN+U (U = 1 eV on Cr and 2.7 eV on Mo)", "program": "dft", "known_error": "In our tests on 74 crystals, none a known magnet or with a U, 83 quadrupole couplings lay typically 10% from the measured ones, but small ones can be far off, and in four salts with nearly degenerate d orbitals Fe's Mössbauer splittings were mostly 1.6 to 3 times too large."}, "notes": ["The gradients are for atoms at rest. Vzz is the tensor's principal value of largest size. A coupling is the size of eQVzz/h, for the isotope's tabulated quadrupole moment Q (Stone, IAEA, INDC(NDS)-0833, 2021). A site's number counts its element's sites in the structure's order.", "Spin–orbit coupling is left out, which can move the gradients at and beside Pa. In our tests it moved some heavy elements' by next to nothing, and Bi's in Bi₂Se₃ by over half.", "The gradients are those of the magnetic state, whose order, uneven filling of the orbitals or slight distortion can give a site a gradient or an asymmetry that the structure's symmetry forbids. Where it makes a site's atoms differ, the largest is given. An NQR line leaves out the hyperfine field of that order, which would split it.", "The remaining notes are on the crystal's structure and ground state.", "Few compounds of Pa have been made, so a missing competing phase is likelier than usual.", "The gap in r²SCAN+U may be too narrow, but a U on Mo or W can also open a gap in a crystal that is really a metal.", "r²SCAN+U can choose the wrong magnetic order, or give one to a crystal that really has none.", "With a U, an order of the d orbitals can distort a crystal far more than it really does."], "caution": "The crystal's structure or ground state is in some doubt; see the notes after the results.", "values": {"sites": {"Cr1": {"Vzz_1e21_V_per_m2": -0.77, "asymmetry": 0.77, "isotope": "53Cr", "quadrupole_coupling_size_MHz": 2.79, "highest_NQR_line_MHz": 1.53}, "Cr2": {"Vzz_1e21_V_per_m2": -2.45, "asymmetry": 0.1, "isotope": "53Cr", "quadrupole_coupling_size_MHz": 8.88, "highest_NQR_line_MHz": 4.45}, "Pa": {"Vzz_1e21_V_per_m2": null}, "Mo": {"Vzz_1e21_V_per_m2": -12.0, "asymmetry": 0.77, "isotope": "95Mo", "quadrupole_coupling_size_MHz": 6.41, "highest_NQR_line_MHz": 1.76}, "O1": {"Vzz_1e21_V_per_m2": 6.81, "asymmetry": 0.37, "Vzz_axis": "at 32° to its shortest bond (to Cr)", "isotope": "17O", "quadrupole_coupling_size_MHz": 4.21, "highest_NQR_line_MHz": 1.23}, "O2": {"Vzz_1e21_V_per_m2": 5.74, "asymmetry": 0.73, "Vzz_axis": "at 51° to its shortest bond (to Cr)", "isotope": "17O", "quadrupole_coupling_size_MHz": 3.55, "highest_NQR_line_MHz": 0.984}, "O3": {"Vzz_1e21_V_per_m2": -2.58, "asymmetry": 0.52, "Vzz_axis": "at 58° to its shortest bond (to Cr)", "isotope": "17O", "quadrupole_coupling_size_MHz": 1.6, "highest_NQR_line_MHz": 0.457}, "O4": {"Vzz_1e21_V_per_m2": 5.59, "asymmetry": 0.41, "Vzz_axis": "towards a neighbouring Mo", "isotope": "17O", "quadrupole_coupling_size_MHz": 3.46, "highest_NQR_line_MHz": 1.01}}}, "structure": {"cell": {"a": 6.501, "b": 10.501, "c": 4.917, "beta": 129.57}, "sites": [["Cr", "2a", 0, 0, 0], ["Cr", "2b", 0, 0.1644, 0.5], ["Pa", "2a", 0, 0.4388, 0], ["Mo", "2b", 0, 0.712, 0.5], ["O", "4c", 0.1548, 0.8669, 0.8964], ["O", "4c", 0.1849, 0.2821, 0.4149], ["O", "4c", 0.2457, 0.5508, 0.5009], ["O", "4c", 0.2486, 0.1211, 0.0172]], "relaxed_in": "r²SCAN+U (U = 1 eV on Cr and 2.7 eV on Mo)", "starting_structure": "a calculated one from the Alexandria database"}, "ground_state": {"method": "r²SCAN+U", "program": "dft", "energy_above_hull_meV_per_atom": 127, "magnetic_order": "ferromagnetic", "kind_of_order_is_decided_in_this_method": false}, "notes_on_the_results": {"notes": ["In 10²¹ V/m², Vzz comes out as −52.6 (asymmetry 0.70) at Pa. That isn't given as a value, since the f shell may be partly filled, and this calculation can't be relied on for which of its orbitals are filled.", "By Löwdin's projections, O1's p orbital along the axis of Vzz holds 1.54 electrons, and the two across it 1.65 each on average; O2's p orbital along the axis of Vzz holds 1.53 electrons, and the two across it 1.66 each on average; O4's p orbital along the axis of Vzz holds 1.56 electrons, and the two across it 1.69 each on average. These counts move charge from anions to cations, so they compare only between sites with like neighbours, and to about 0.03 electron. In our tests an imbalance of under 0.2 electron followed the gradient poorly.", "The remaining notes are on the crystal's structure and ground state.", "The crystal's relaxation moved far from the starting structure.", "The crystal's relaxation began in space group I-4m2 with 12 atoms in the primitive cell, and didn't keep that symmetry.", "The magnetic order is undecided, since no other order was obtained on this structure.", "The gap depends on the order: in r²SCAN+U and on the same k-points, another state, with opposed spins and no net moment, has a gap that is 0.34 eV wider.", "The electrons with a U may settle in several states, and this is the lowest that a search found in this cell."]}, "run_times": {"this_property": ["r²SCAN+U single point with electric field gradients (12 atoms, 288 k-points, spin-polarised): 41 s on 16 vCPUs (Intel Xeon).", "r²SCAN+U single point (12 atoms, 288 k-points, spin-polarised): 46 s on 16 vCPUs (Intel Xeon).", "Together these used 23 vCPU-minutes."]}}